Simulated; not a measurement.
{"formula": "CaBi2", "space_group": "Cmcm", "property": "the elastic constants, and the bulk, shear and Young's moduli, in a hybrid", "method": {"name": "small strains in a hybrid, starting from the crystal as relaxed in r²SCAN0", "program": "dft", "run_in": "r²SCAN0", "as_run": ["The DFT code strained the relaxed crystal in r²SCAN0. Its stresses are corrected for a coarse k-mesh by runs of r²SCAN. r²SCAN has next to no gap there, so a second coarse mesh checks that correction. With unscreened exchange a metal's shear constants may be further off."], "in_general": "The crystal is strained slightly along each independent direction, in the hybrid that relaxed it and its own magnetic order. Each cell's atoms are relaxed on a coarse k-mesh, and r²SCAN's change of stress on a fine one corrects for that, except in a magnetic or correlated insulator, or where a strain nearly closes r²SCAN's gap. The moduli are Hill's means at 0 K. The DFT code relaxes the crystal and each strained cell's atoms, and gives the stresses. Our own scripts combine them and fit the constants.", "caveats": ["Those differ slightly, which adds to the error of any difference between the runs, and can by itself fail a check."]}, "notes": ["The DFT code strained the relaxed crystal in r²SCAN0. Its stresses are corrected for a coarse k-mesh by runs of r²SCAN. r²SCAN has next to no gap there, so a second coarse mesh checks that correction. With unscreened exchange a metal's shear constants may be further off."], "caution": "Some of these results are doubtful; see the notes after them.", "structure": {"cell": {"a": 4.751, "b": 17.323, "c": 4.507}, "sites": [["Ca", "4c", 0, 0.103, 0.25], ["Bi", "4c", 0, 0.4379, 0.25], ["Bi", "4c", 0, 0.7425, 0.25]], "relaxed_in": "r²SCAN0", "starting_structure": "a measured one from the Crystallography Open Database"}, "values": {"bulk_modulus_in_GPa": 41, "shear_modulus_in_GPa": 16, "Young's_modulus_in_GPa": 43}, "notes_on_the_results": {"notes": ["Elastic constants in GPa (atoms relaxed under strains of about 2%, x along a and y in the plane of a and b): C₁₁ = 82.2, C₁₂ = 16.0, C₁₃ = 36.0, C₂₂ = 58.5, C₂₃ = 29.7, C₃₃ = 71.7, C₄₄ = 19.6, C₅₅ = 21.3, C₆₆ = 6.6.", "A polycrystal, by Hill's mean: bulk modulus 40.9 GPa, shear modulus 16.3 GPa, Young's modulus 43.1 GPa, Poisson's ratio 0.32.", "A strain moves atoms by up to 0.19 Å, so a constant may depend on the strain's size.", "With 189 k-points on the coarse mesh in place of 100, the bulk and shear moduli are 41.5 and 16.0 GPa, and single strains' stiffnesses move by up to 8%.", "Held at r²SCAN0's lattice and not its own, and with its atoms relaxed, r²SCAN gives a bulk modulus of 40.7 GPa and a shear modulus of 18.2 GPa."], "on_the_method": {"caveats": ["With 189 k-points on the coarse mesh in place of 100, the bulk and shear moduli are 41.5 and 16.0 GPa, and single strains' stiffnesses move by up to 8%."]}}, "run_times": {"this_calculation": ["r²SCAN relaxation in a fixed cell for the elastic constants, 7 runs (6 atoms, 2,940 k-points): from 63 s (5 steps) to 4.0 min (11 steps) on 16 vCPUs (AMD EPYC), summing to 16 min.", "r²SCAN0 relaxation in a fixed cell for the elastic constants, 6 runs (6 atoms, 100 k-points): from 4.1 min (5 steps) to 14 min (10 steps) on 16 vCPUs, summing to 41 min.", "r²SCAN single point for the elastic constants, 12 runs (6 atoms): from 7 s (100 k-points) to 16 s (189 k-points) on 4 vCPUs, summing to 2.4 min.", "r²SCAN single point for the elastic constants, 6 runs (6 atoms, 2,940 k-points): 19 to 48 s each on 16 vCPUs, summing to 2.4 min.", "r²SCAN0 single point for the elastic constants, 6 runs (6 atoms, 189 k-points): 1.9 to 7.2 min each on 16 vCPUs, summing to 21 min.", "Together these used 22 vCPU-hours."]}}